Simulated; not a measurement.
{"formula": "Tb3NiSi2", "space_group": "Pnma", "property": "magnetic ground state among collinear orders", "method": {"name": "r²SCAN", "program": "our DFT code", "known_error": "On metals with no moment on V to Ni or in an f shell in our tests, it told rightly whether a magnet has a net moment or is an antiferromagnet in 4 of 7, gave moments to 7 of 18 that have no magnetic order, and made weak magnets' moments several times too large. Its competing phases and elements may have used any of our builds. Put on one zero, their energies agreed within 0.13 meV per atom in nine of ten, but about one magnetic run in fifty ended in another state."}, "notes": ["The moments are spins alone, and a site's is that within a sphere whose radius is about 0.4 of its atom's shortest bond.", "A label such as Tb1 counts that element's sites, in the structure's order.", "The polarisation is averaged over about 0.1 eV.", "Tb is calculated as trivalent, with its 4f electrons held in the core, so their moment and levels are left out. Its PAW file is pslibrary's, regenerated with an added f projector that was set by agreement with VASP."], "caution": "Some of these results are doubtful; see the notes after them.", "values": {"magnetic_order_without_4f_moments": "ferromagnetic", "kind_of_order_is_decided_in_this_method": false, "net_moment_without_4f_moments_μB_per_formula_unit": 0.9, "magnetisation_without_4f_moments_T": 0.08, "site_moments_without_4f_moments_μB": {"Tb1": 0.07, "Tb2": 0.09, "Tb3": 0.09}, "spin_polarisation_at_fermi_level_percent_without_4f_moments": 22, "list_of_orders": [{"order": "parallel spins", "energy_meV_per_magnetic_atom": 0}, {"order": "no moments", "energy_meV_per_magnetic_atom": 19.6}]}, "structure": {"cell": {"a": 11.323, "b": 4.119, "c": 11.301}, "sites": [["Tb", "4c", 0.0598, 0.25, 0.1251], ["Tb", "4c", 0.2149, 0.25, 0.8034], ["Tb", "4c", 0.3823, 0.25, 0.0576], ["Ni", "4c", 0.1285, 0.25, 0.3652], ["Si", "4c", 0.3021, 0.25, 0.493], ["Si", "4c", 0.4741, 0.25, 0.8137]], "relaxed_in": "r²SCAN", "starting_structure": "a calculated one from the Materials Project"}, "measured": ["The measured ordered moment of its Tb atoms is 9.1 μB, at 1.5 K, by neutron diffraction, on a powder (Morozkin et al., Journal of Magnetism and Magnetic Materials, 2014). The calculation holds the 4f electrons of Tb in the core, and so leaves out their moments. The order that was measured isn't listed here, so this moment says nothing for or against the calculated order."], "ground_state": {"method": "r²SCAN", "program": "our DFT code", "energy_above_hull_meV_per_atom": 0}, "notes_on_the_results": {"notes": ["By their coarse meshes of k-points, the list's energies can be several meV off.", "Its only moments lie outside the 4f shells of Tb. The real crystal's order would be set by the 4f moments, which are left out.", "The magnetic order is undecided, since a rougher run with opposed spins, which are slight within the atomic spheres, ended near or below parallel spins and wasn't followed up. The values are for the lowest of the other states. DFT often gives a metal weak moments, outside its 4f shells, that the real one lacks, so this one's may not be real. In the real crystal, ordered 4f spins can induce such weak moments, and set their order.", "No state is clearly lower than this one, of those found from nine collinear starts. The list's distances and energies, per Tb, are from rougher runs with fewer k-points, on the structure relaxed from parallel spins. With the two compared states relaxed and with the full k-points, the best other state lies 17.7 meV per Tb higher. Most of the moment lies outside the spheres of the atoms that count as magnetic, so these energies aren't couplings between those atoms' spins. One rougher run, whose opposed spins are slight within the atomic spheres, ended 0.6 meV per Tb below parallel spins, and isn't counted among the other states. So parallel spins may lead by less or not at all."]}}